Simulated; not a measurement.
{"material": "amorphous SiO₂/largely crystalline HfO₂ with an oxide layer of 75% P and 25% Dy", "family": "dipole layers between amorphous silica and largely crystalline hafnia", "design": {"dopant": "Dy", "codopant": "P", "share": 75}, "added_cations_1e14_per_cm2": {"Dy": 1.81, "P": 5.44}, "method": "Learned potentials made this structure. NEP89 quenched the two films, and PET-MAD relaxed them, and then, with every mass set to 25 u, melted the middle of the stack at 5000 K, held it at 3200 K for 4.5 ps, cooled it to 1400 K in 9 ps and then to 100 K, and relaxed it. r²SCAN in our DFT code at 500 eV (PAW, Γ point, dipole correction) then relaxed it for up to 12 steps, towards 0.12 eV/Å. Atoms tagged 0 stayed where the potentials put them, and those tagged 2 moved as one body. The undoped stacks' and crystalline oxides' values were calculated beforehand in our DFT code, with the same PAW files. A threshold shift is the vacuum step of a blank, which is the same stack with a layer of HfO₂, less this stack's. The learned potential is poor for open 4f shells, so it melted Y in place of Dy, and only the DFT relaxation tells the two apart. There Dy is trivalent, with its 4f electrons held in the core, so their levels are left out of the gap. In trials with P alone, no chain of bonds joined the silica to the hafnia in 3 of 16 cells. The shift of such a cell is that of two separate faces with the oxide between them, and not of a bonded gate stack.", "check_against_measurements": "This method missed its check: for six elements, differences between mean shifts were 0.32 V off, where 0.25 was allowed and predicting no change gives 0.44. That supports a large change's direction, and not its size. The other quantities are unchecked. Measured with Dy alone, in other stacks: about −0.25 V from a 1 nm cap, of which an unknown share reached the interface (Van Elshocht et al., Journal of Vacuum Science and Technology B 27, 209, 2009). No measured shift was compared for P.", "limits": "There is no silicon channel, gate metal or fixed charge, and the layer was put at the interface by hand. The potentials have no explicit long-range electrostatics. PET-MAD's energies favour large dipoles more than r²SCAN's do, so it probably exaggerates differences between layers. The slab's free faces can set its gap. The melt's height is fixed by an assumed volume for each oxide, which the added thickness mostly repeats.", "note": "This is one small glass. Its step scatters from glass to glass by 0.6 to 1.2 V, depending on the layer, so only the mean of many is a prediction. A state's shares are as our DFT code divides it among the atoms, and another division would give other shares.", "caution": "Some of these results are doubtful; see the notes after them.", "zero_of_the_shifts": "The blank only adds HfO₂ to HfO₂, which should shift nothing, yet its vacuum step lies 0.26 ± 0.05 V from that of the stack with no layer, for an unknown cause. So the zero of these shifts is unsure by about that much, and those from the blank were mostly more negative than the measured ones.", "threshold_shift_of_all_cells_V": {"mean": -0.463, "standard_error": 0.103, "cells": 126, "mean_from_the_stack_with_no_layer": -0.189}, "r2SCAN": {"vacuum_step_hafnia_less_silica_eV": -2.778, "slab_gap_eV": 2.887, "highest_filled_state_shares": {"Si": 0.04, "O": 0.96, "Hf": 0.0, "P": 0.0, "Dy": 0.0}, "lowest_empty_state_shares": {"Si": 0.0, "O": 0.39, "Hf": 0.61, "P": 0.0, "Dy": 0.0}, "threshold_shift_V": 0.995, "largest_force_left_eV_per_angstrom": 0.418, "dopants": {"Dy": {"effective_coordination_number": 4.83, "oxygen_bond_angstrom": 2.237, "share_of_its_oxygens_on_Si": 0.45, "share_of_its_oxygens_on_Hf": 0.36}, "P": {"effective_coordination_number": 3.93, "oxygen_bond_angstrom": 1.54, "share_of_its_oxygens_on_Si": 0.22, "share_of_its_oxygens_on_Hf": 0.65}}, "Si_O_Si_bridges": 44, "oxygens_on_one_Si": 9, "O_O_bonds": 0}, "structure_from_the_learned_potentials": {"cell_angstrom": [10.5, 10.5, 30.0], "elements": "Si Si Si O O Si O Si O O O O O Si O Si O Si O O O Si O O Si O O O O O Si Si Si O Si Si O Si O O O O Si O Si O O O O O Si Si O O O Si Si O O O Si O O Si O O O O O O O O O O Hf O Hf Hf Hf O O Hf O O O O O O Hf Hf O Hf Hf O O Hf Hf O O Hf Hf Hf O O O Hf O Hf O Hf Hf O O O O O Hf O O Hf O O O O O O O O O O Hf O O O O O Hf O O Hf O O O Hf P P O O Dy P O O O O O O O P O O O P O Dy O P O O O O", "tags": "01111111100001010101110111110010001100111110011111000000000100001001011121112222112112211221212212122121211122121112112211112121121122212122222111111111111111111111111111", "positions_angstrom": [[6.223, 4.49, 6.529], [6.231, 4.374, 9.63], [8.437, 2.51, 10.652], [2.983, 3.198, 11.803], [7.791, 5.692, 13.779], [1.121, 6.05, 10.595], [0.86, 4.999, 9.418], [7.378, 7.15, 13.078], [0.09, 7.337, 10.722], [4.187, 0.811, 5.878], [7.568, 8.087, 5.98], [6.368, 3.982, 8.057], [7.666, 4.291, 5.781], [4.384, 7.168, 12.568], [9.73, 7.758, 7.461], [4.337, 2.469, 11.237], [4.166, 2.169, 8.072], [4.429, 1.118, 13.792], [9.373, 4.705, 7.715], [5.108, 1.945, 12.573], [1.798, 1.684, 15.646], [2.234, 9.468, 13.037], [4.89, 8.663, 6.333], [0.994, 9.351, 14.051], [8.066, 4.431, 14.717], [6.096, 5.925, 9.784], [7.362, 7.135, 11.483], [3.36, 8.246, 13.318], [3.679, 10.112, 8.172], [10.27, 10.38, 7.189], [7.246, 10.261, 9.432], [9.988, 9.17, 8.202], [6.169, 7.696, 6.789], [6.127, 0.39, 8.354], [6.261, 7.552, 10.193], [2.604, 4.506, 12.671], [9.416, 6.224, 5.432], [9.2, 7.764, 5.926], [9.768, 3.003, 9.905], [1.33, 5.243, 11.994], [1.773, 9.381, 11.458], [8.264, 8.294, 13.769], [1.344, 8.37, 10.267], [8.571, 9.499, 8.88], [10.389, 3.931, 8.728], [4.807, 7.577, 11.1], [7.824, 1.105, 10.197], [7.454, 3.759, 10.516], [2.358, 7.06, 10.167], [5.73, 7.324, 13.567], [9.216, 4.729, 6.085], [3.746, 9.859, 6.552], [6.428, 7.874, 8.412], [5.076, 3.48, 5.923], [2.205, 9.547, 6.011], [0.645, 10.102, 5.855], [0.906, 2.618, 6.186], [0.977, 9.071, 8.823], [0.717, 1.18, 5.384], [4.983, 3.608, 10.332], [3.995, 2.358, 6.452], [5.842, 6.102, 6.491], [2.51, 2.918, 6.06], [4.596, 0.791, 8.835], [4.204, 1.093, 10.372], [0.59, 2.769, 7.806], [10.373, 3.712, 5.509], [3.059, 0.368, 13.278], [10.183, 8.895, 5.16], [4.139, 6.972, 16.685], [5.338, 0.077, 14.55], [3.767, 5.645, 12.812], [9.778, 4.719, 23.017], [8.18, 6.128, 18.596], [8.06, 4.141, 18.241], [6.891, 0.564, 19.014], [1.029, 0.584, 23.31], [6.278, 8.492, 24.407], [2.774, 3.245, 24.41], [6.278, 9.966, 23.018], [0.878, 9.867, 17.606], [9.812, 2.426, 20.648], [6.277, 1.993, 22.825], [0.864, 0.844, 21.058], [8.467, 10.084, 17.285], [4.526, 1.949, 24.783], [1.028, 1.954, 24.783], [4.698, 0.887, 20.759], [6.568, 1.963, 20.683], [9.777, 3.247, 24.41], [2.779, 9.969, 23.024], [9.854, 7.058, 20.654], [6.274, 3.244, 24.409], [9.982, 3.698, 18.782], [1.028, 7.202, 24.783], [9.781, 8.496, 24.412], [2.391, 0.506, 17.288], [2.778, 1.996, 22.824], [4.194, 10.086, 17.322], [4.527, 0.582, 23.309], [4.525, 5.83, 23.303], [7.937, 7.995, 17.941], [6.281, 7.242, 22.821], [3.584, 3.567, 19.3], [8.023, 1.949, 24.781], [2.714, 7.195, 20.747], [1.722, 7.358, 16.877], [2.651, 1.868, 20.494], [8.028, 7.199, 24.776], [1.027, 5.835, 23.307], [6.033, 6.973, 20.674], [1.024, 4.396, 24.836], [8.049, 3.363, 20.317], [1.819, 2.03, 18.448], [2.686, 3.788, 16.588], [4.526, 4.39, 24.831], [1.474, 4.027, 18.401], [1.064, 6.003, 21.2], [9.784, 1.998, 22.826], [2.778, 8.494, 24.41], [5.273, 3.573, 20.996], [4.326, 6.029, 21.259], [6.932, 8.098, 16.339], [6.319, 8.341, 19.185], [8.026, 4.391, 24.832], [9.272, 8.699, 19.603], [9.78, 9.968, 23.023], [1.081, 8.485, 20.778], [1.223, 3.323, 20.521], [6.277, 4.716, 23.018], [4.695, 9.762, 19.359], [7.982, 6.368, 21.195], [4.529, 7.197, 24.776], [2.776, 7.246, 22.823], [9.788, 7.248, 22.824], [8.167, 0.977, 21.31], [8.026, 5.831, 23.305], [4.47, 8.499, 20.906], [2.774, 4.718, 23.021], [8.027, 0.58, 23.31], [4.53, 9.639, 24.834], [8.026, 9.64, 24.835], [1.03, 9.644, 24.84], [0.448, 9.916, 19.565], [8.193, 0.802, 18.165], [5.046, 4.034, 19.552], [7.877, 4.611, 16.282], [9.517, 3.609, 14.306], [9.541, 9.411, 14.965], [0.321, 6.677, 17.285], [2.709, 5.798, 18.594], [9.758, 7.573, 16.652], [2.13, 3.868, 14.152], [9.462, 0.941, 19.144], [3.257, 8.065, 18.8], [2.704, 0.027, 19.454], [4.004, 2.376, 14.872], [2.626, 2.955, 15.324], [8.123, 2.114, 17.435], [5.521, 5.461, 19.233], [0.422, 5.232, 16.866], [3.052, 7.003, 17.691], [6.036, 3.152, 18.725], [5.154, 8.662, 15.451], [7.313, 3.007, 14.134], [8.706, 2.356, 13.762], [0.298, 6.695, 18.81], [8.879, 2.274, 12.236], [6.518, 9.245, 10.434], [9.027, 1.039, 14.394]]}, "structure_after_r2SCAN": {"cell_angstrom": [10.5, 10.5, 30.0], "elements": "Si Si Si O O Si O Si O O O O O Si O Si O Si O O O Si O O Si O O O O O Si Si Si O Si Si O Si O O O O Si O Si O O O O O Si Si O O O Si Si O O O Si O O Si O O O O O O O O O O Hf O Hf Hf Hf O O Hf O O O O O O Hf Hf O Hf Hf O O Hf Hf O O Hf Hf Hf O O O Hf O Hf O Hf Hf O O O O O Hf O O Hf O O O O O O O O O O Hf O O O O O Hf O O Hf O O O Hf P P O O Dy P O O O O O O O P O O O P O Dy O P O O O O", "tags": "01111111100001010101110111110010001100111110011111000000000100001001011121112222112112211221212212122121211122121112112211112121121122212122222111111111111111111111111111", "positions_angstrom": [[6.223, 4.49, 6.529], [6.233, 4.406, 9.608], [8.436, 2.553, 10.609], [2.906, 3.219, 11.583], [7.852, 5.777, 13.521], [1.081, 6.102, 10.52], [0.855, 5.044, 9.355], [7.415, 7.237, 12.866], [0.081, 7.399, 10.709], [4.187, 0.811, 5.878], [7.568, 8.087, 5.98], [6.368, 3.982, 8.057], [7.666, 4.291, 5.781], [4.4, 7.169, 12.356], [9.73, 7.758, 7.461], [4.306, 2.497, 11.146], [4.166, 2.169, 8.072], [4.519, 1.194, 13.728], [9.373, 4.705, 7.715], [5.072, 2.114, 12.526], [1.606, 1.777, 15.227], [2.322, 9.509, 12.951], [4.89, 8.663, 6.333], [1.141, 9.447, 14.035], [7.998, 4.532, 14.481], [6.026, 5.939, 9.771], [7.428, 7.184, 11.279], [3.414, 8.244, 13.198], [3.679, 10.112, 8.172], [10.27, 10.38, 7.189], [7.257, 10.294, 9.42], [9.988, 9.17, 8.202], [6.169, 7.696, 6.789], [6.127, 0.39, 8.354], [6.261, 7.597, 10.089], [2.601, 4.548, 12.439], [9.416, 6.224, 5.432], [9.2, 7.764, 5.926], [9.792, 3.032, 9.917], [1.284, 5.3, 11.911], [1.803, 9.434, 11.409], [8.278, 8.403, 13.545], [1.352, 8.401, 10.246], [8.571, 9.499, 8.88], [10.389, 3.931, 8.728], [4.77, 7.673, 10.917], [7.827, 1.155, 10.155], [7.465, 3.812, 10.508], [2.347, 7.09, 10.136], [5.758, 7.333, 13.316], [9.216, 4.729, 6.085], [3.746, 9.859, 6.552], [6.428, 7.874, 8.412], [5.076, 3.48, 5.923], [2.205, 9.547, 6.011], [0.645, 10.102, 5.855], [0.906, 2.618, 6.186], [0.977, 9.071, 8.823], [0.717, 1.18, 5.384], [4.993, 3.607, 10.264], [3.995, 2.358, 6.452], [5.842, 6.102, 6.491], [2.51, 2.918, 6.06], [4.596, 0.791, 8.835], [4.209, 1.074, 10.375], [0.59, 2.769, 7.806], [10.373, 3.712, 5.509], [3.19, 0.362, 13.228], [10.183, 8.895, 5.16], [4.032, 6.87, 16.212], [5.528, 0.198, 14.412], [3.79, 5.655, 12.567], [9.467, 4.654, 22.436], [8.344, 6.173, 18.303], [7.839, 4.141, 17.88], [6.608, 0.515, 18.457], [0.718, 0.519, 22.729], [5.967, 8.427, 23.826], [2.463, 3.18, 23.828], [5.967, 9.901, 22.436], [0.512, 9.873, 16.992], [9.553, 2.316, 20.1], [5.966, 1.928, 22.243], [0.566, 0.743, 20.473], [8.167, 10.036, 16.762], [4.215, 1.884, 24.201], [0.717, 1.889, 24.201], [4.39, 0.834, 20.188], [6.273, 1.897, 20.124], [9.467, 3.182, 23.828], [2.468, 9.904, 22.442], [9.472, 6.966, 20.066], [5.964, 3.179, 23.828], [9.73, 3.59, 18.349], [0.717, 7.137, 24.202], [9.47, 8.432, 23.83], [2.097, 0.426, 16.736], [2.467, 1.931, 22.243], [3.924, 10.022, 16.758], [4.217, 0.517, 22.728], [4.214, 5.765, 22.721], [7.74, 7.959, 17.453], [5.97, 7.177, 22.239], [3.332, 3.572, 18.83], [7.713, 1.884, 24.199], [2.358, 7.175, 20.134], [1.61, 7.273, 16.224], [2.369, 1.731, 19.925], [7.718, 7.134, 24.195], [0.716, 5.77, 22.725], [5.701, 6.954, 20.139], [0.713, 4.331, 24.254], [7.777, 3.301, 19.864], [1.604, 1.976, 17.941], [2.472, 3.85, 16.308], [4.215, 4.325, 24.249], [1.259, 3.996, 18.042], [0.714, 5.926, 20.535], [9.473, 1.933, 22.244], [2.468, 8.429, 23.828], [5.024, 3.534, 20.486], [4.006, 5.989, 20.654], [6.705, 7.856, 15.925], [6.057, 8.272, 18.627], [7.715, 4.326, 24.25], [8.898, 8.718, 19.248], [9.469, 9.904, 22.441], [0.859, 8.512, 20.414], [0.984, 3.222, 20.049], [5.966, 4.651, 22.436], [4.437, 9.698, 18.784], [7.631, 6.283, 20.673], [4.218, 7.132, 24.195], [2.466, 7.181, 22.241], [9.478, 7.183, 22.242], [7.857, 0.89, 20.737], [7.716, 5.766, 22.724], [4.178, 8.475, 20.346], [2.464, 4.653, 22.439], [7.717, 0.515, 22.728], [4.219, 9.574, 24.253], [7.715, 9.576, 24.254], [0.719, 9.579, 24.258], [0.161, 9.73, 19.022], [7.924, 0.774, 17.642], [4.807, 3.983, 19.046], [7.656, 4.758, 16.012], [9.472, 3.698, 14.234], [9.582, 9.527, 14.738], [0.194, 6.848, 16.854], [2.463, 5.816, 18.12], [9.585, 7.598, 16.136], [2.168, 3.932, 13.906], [9.205, 0.848, 18.596], [3.038, 8.045, 18.22], [2.416, -0.083, 18.86], [3.944, 2.369, 14.836], [2.532, 2.992, 15.069], [7.871, 2.122, 16.975], [5.417, 5.371, 18.705], [0.138, 5.342, 16.774], [2.89, 6.942, 17.142], [5.756, 3.06, 18.224], [5.024, 8.713, 15.052], [7.283, 3.088, 13.932], [8.698, 2.432, 13.672], [0.31, 7.371, 18.302], [8.931, 2.295, 12.172], [6.511, 9.296, 10.413], [9.02, 1.144, 14.345]]}, "notes_on_the_results": {"known_limit": "Where our DFT code holds a lanthanide's 4f shell in the core, it uses pslibrary's PAW files with an added f projector. That projector was set by agreement with VASP, so a repeat in VASP isn't wholly independent. "}, "run_times": ["melt and quench of 2 cells with the learned potential PET-MAD, 64 runs (170 atoms): 3,767 to 6,128 s each on 4 vCPUs (AMD EPYC).", "r²SCAN relaxation in our DFT code, 128 runs (170 atoms): 126 to 942 s each on 16 vCPUs (AMD EPYC, Intel Xeon).", "HSE06 single point in our DFT code, 4 runs (170 atoms): 458 to 932 s each on 16 vCPUs (AMD EPYC, Intel Xeon)."]}